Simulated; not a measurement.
{"formula": "MgSiAsP", "space_group": "Cc", "property": "point defect", "of": {"defect": "Mg vacancy"}, "method": {"name": "HSE06 supercell at one k-point, with the atoms held where r²SCAN left them after a search in PBEsol, and corrected for its size", "program": "VASP 6.6.1, with our DFT code for the band gap and the permittivities, and pydefect 0.10.1 for the correction", "known_error": "This sort of defect wasn't checked systematically, but donors' levels deeper than 0.1 eV were 0.3 eV from measured ones on average, and anion vacancies' 0.5 eV."}, "notes": ["Charges from +2 to −2 were calculated, in a supercell of 48 atoms whose images lie 10.5 Å apart. There, at one mean-value k-point, away from Γ, VASP relaxed 36 defect structures with PBEsol, and then, with r²SCAN, the best at each charge that the defect held. A relaxation stops, often at its first step in the second functional, once it is predicted to gain under 4 meV more in the first or 8 meV in the second, and that gain is counted. One that runs out of steps may have up to 50 meV left. The size correction (after Kumagai and Oba) uses a static permittivity of 10.4 to 10.7 by axis.", "VASP then ran HSE06 on six of the defect's structures and on the perfect cell, with the atoms held. Those are the states that were stable in r²SCAN or might become so, and the hybrid hasn't tested any other charge. The valence-band top is the perfect cell's highest level, moved by r²SCAN's step from its k-point to the true top, and the gap of 1.9 eV is HSE06's by our DFT code.", "The remaining notes are on the crystal's structure and ground state.", "The gap in r²SCAN is typically 20 to 30% too narrow, by our tests."], "caution": "Some of these results are doubtful; see the notes after them.", "values": {"host_band_gap_eV": 1.86, "stable_charges": [2, 0, -1, -2], "further_charges_may_be_stable": true, "transition_levels": [{"charges": "+2/0", "above_valence_band_eV": null, "below_conduction_band_eV": null}, {"charges": "0/-1", "above_valence_band_eV": null, "below_conduction_band_eV": null}, {"charges": "-1/-2", "above_valence_band_eV": 0.96, "below_conduction_band_eV": 0.91}]}, "structure": {"cell": {"a": 8.232, "b": 8.232, "c": 6.594, "beta": 127.78}, "sites": [["Mg", "4a", 0, 0.1317, 0], ["Si", "4a", 0.0118, 0.3802, 0.4996], ["As", "4a", 0.1519, 0.1429, 0.7494], ["P", "4a", 0.1127, 0.3969, 0.2502]], "relaxed_in": "r²SCAN", "starting_structure": "a calculated one from the Open Quantum Materials Database"}, "ground_state": {"method": "r²SCAN", "program": "our DFT code", "energy_above_hull_meV_per_atom": 2, "magnetic_order": "none"}, "notes_on_the_results": {"notes": ["A carrier is widely spread in the hybrid. In so small a cell its exchange with itself and the size correction then make its level too deep, so that isn't settled. In our tests such acceptors came out 0.15 to 0.35 eV deeper than measured.", "A hybrid can put a charge's structures and spins in another order than r²SCAN does, and tends to favour bonds between anions. So any other one that r²SCAN had relaxed was to be repeated too, if by r²SCAN's differences of energy it would come within 0.2 eV of being stable in HSE06, or within 0.8 eV where it has more such bonds than r²SCAN's choice. That added three runs, at a charge of +1 and 0, but none of them changes the stable states.", "As the Fermi level rises through the gap, the defect's charge goes from +2 to 0, then −1, then −2. (+2/0) isn't settled, and came out 0.25 eV above the valence-band top and 1.62 eV below the conduction-band bottom. It takes more than one electron at once (negative U), and there the charge +1 lies 0.32 eV higher. (0/−1) isn't settled, and came out 0.45 eV above the valence-band top and 1.42 eV below the conduction-band bottom. (−1/−2) lies 0.96 eV above the valence-band top and 0.91 eV below the conduction-band bottom.", "Counting from the valence-band top, the study from r²SCAN's energies, in the same gap, has (+2/−1) at 0.28 eV; (−1/−2) at 0.99 eV. Not all of that study's levels are settled.", "At a charge of −2, its 2 nearest P (at first 2.55 Å away) move about 0.15 Å inwards, and its 2 nearest As (at first 2.62 Å away) move about 0.2 Å inwards. At a charge of −1, with one unpaired electron and 52% of the atoms' spin on one As, its 2 nearest P (at first 2.55 Å away) move about 0.15 Å inwards, and its 2 nearest As (at first 2.62 Å away) move about 0.15 Å inwards. At a charge of 0, with two unpaired electrons and 69% of the atoms' spin on two As and one P, its 2 nearest P (at first 2.55 Å away) move about 0.1 Å inwards, and its 2 nearest As (at first 2.62 Å away) move about 0.15 Å inwards. At a charge of +2, one As atom nearby moves 2.5 Å, into the empty site, and then has 2 P at 2.39 to 2.47 Å and 1 As at 2.63 Å.", "At a charge of 0 a carrier has a wide orbital, which in so small a cell gains up to 0.12 eV too much by exchange with itself, so it may be bound that much less.", "At a charge of +2 at least one starting structure didn't settle, or rearranged the whole cell, and is left out. At a charge of 0 or above, the vacancy's holes can bond the anions around it in many ways. So further starting structures brought those anions together, or moved one towards the empty site. The most promising new structures, if any, were also relaxed in r²SCAN, and count where it finds them clearly lower. A still lower one isn't ruled out. That near the valence-band top, and at so high a charge, (+2/0) may not lie in the gap at all, given the error of the correction for the cell's size.", "Each charge's spin was chosen at a k-point that splits degenerate levels, and in PBEsol unless another came close there, so a higher one may be the true one. At a charge of +2 it has in effect become As on Mg's site beside a vacancy of As. No barrier to that change was calculated, so a plain vacancy may persist, with other levels. Only the nearest neighbours are listed, so longer bonds may be left out.", "The study in r²SCAN has these doubts, which the hybrid hasn't tested. With the Fermi level at the valence-band top, Si on Mg's site and a distant vacancy of Si together cost 1.5 eV less, so there this vacancy may turn into such a pair."]}, "run_times": {"this_property": ["Our DFT code, r²SCAN single point (8 atoms, 60 k-points): 7 s on 4 vCPUs (AMD EPYC).", "Our DFT code, HSE06 single point with band energies (8 atoms, 60 k-points, bands at 4 k-points): 65 s on 16 vCPUs (AMD EPYC).", "Our DFT code, r²SCAN single point with band energies (8 atoms, 5×5×5 k-mesh, bands at 4 k-points): 13 s on 4 vCPUs (AMD EPYC).", "Our DFT code, r²SCAN DFPT Γ-point phonons, permittivity and Born charges with their ground state (8 atoms, 80 k-points, further k-points of its own for the field's response): 46 s on 16 vCPUs (AMD EPYC).", "pydefect, finite-size charge corrections, 40 runs: 1 to 4 s each on 4 vCPUs (AMD EPYC), summing to 1.7 min.", "Its runs, timed or not, include those on the perfect crystal, and the semilocal search for the defect's structures."]}}